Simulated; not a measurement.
{"formula": "MgSe", "space_group": "R3m", "property": "Seebeck coefficient against doping and temperature", "of": {"carriers": "holes"}, "method": {"name": "Boltzmann equation at a constant relaxation time, on r²SCAN's bands with spin–orbit coupling and without rVV10", "program": "The DFT code and BoltzTraP2 26.3.1", "known_error": "In our only tests with gaps over 1 eV in r²SCAN, on three oxides and TiCoSb, whose gaps reach 2.2 eV, it fell short of all 14 measured coefficients, typically by a third. Our checks add no k-points between the lines that a note describes, so a value can occasionally be off by several times what they show, above all where many bands cross near an edge, as in a supercell."}, "notes": ["Each mass is that of one parabolic band with as many holes and the same conductivity or Seebeck coefficient.", "The values without an axis are for grains of all orientations side by side.", "While one sign of carrier conducts, the coefficient depends on how the relaxation time changes with energy, and not on its length. The second set of values has scattering in proportion to the density of states, which in doped crystals missed measurements by more, nearly always falling short, and sometimes had the wrong sign.", "Doping only moves the Fermi level in the static crystal's bands, which is crude at 10²¹ per cm³. Phonon drag and polarons are left out, and whether the crystal can be so doped or so heated isn't calculated.", "The remaining notes are on the crystal's structure and ground state.", "The gap in r²SCAN+rVV10 is typically 20 to 30% too narrow, by our tests."], "caution": "Some of these results are doubtful; see the notes after them.", "structure": {"cell": {"a": 4.202, "c": 30.66}, "sites": [["Mg", "3a", 0, 0, 0], ["Mg", "3a", 0, 0, 0.2218], ["Mg", "3a", 0, 0, 0.4443], ["Se", "3a", 0, 0, 0.0838], ["Se", "3a", 0, 0, 0.3058], ["Se", "3a", 0, 0, 0.5281]], "relaxed_in": "r²SCAN+rVV10", "starting_structure": "a calculated one from the Alexandria database"}, "values": {"net_doping_per_cm3": [1e+18, 1e+19, 1e+20, 1e+21], "seebeck_coefficient_microvolt_per_K": {"300 K": [586, 390, 206, 66], "600 K": [688, 490, 295, 125], "900 K": [750, 552, 356, 177]}, "seebeck_coefficient_with_scattering_by_density_of_states_microvolt_per_K": {"300 K": [503, 309, 144, 32], "600 K": [618, 420, 230, 69], "900 K": [676, 478, 283, 105]}, "seebeck_coefficient_by_axis_microvolt_per_K": {"a": {"300 K": [610, 412, 221, 71], "600 K": [702, 504, 309, 136], "900 K": [766, 568, 371, 190]}, "c": {"300 K": [563, 367, 189, 58], "600 K": [667, 470, 276, 107], "900 K": [724, 526, 330, 150]}}, "conductivity_over_relaxation_time_1e18_per_ohm_m_s": {"300 K": [0.018, 0.18, 1.7, 15], "600 K": [0.016, 0.15, 1.5, 14], "900 K": [0.014, 0.14, 1.4, 12]}, "conductivity_over_relaxation_time_by_axis_1e18_per_ohm_m_s": {"a": {"300 K": [0.013, 0.13, 1.4, 14], "600 K": [0.013, 0.14, 1.4, 13], "900 K": [0.013, 0.13, 1.3, 12]}, "c": {"300 K": [0.027, 0.26, 2.3, 17], "600 K": [0.02, 0.19, 1.9, 15], "900 K": [0.016, 0.15, 1.5, 13]}}, "fermi_level_below_the_valence_band_top_eV": {"300 K": [-0.11, -0.04, 0.02, 0.16], "600 K": [-0.28, -0.16, -0.03, 0.14], "900 K": [-0.48, -0.3, -0.11, 0.1]}, "conductivity_mass_in_electron_masses": {"300 K": [1.6, 1.6, 1.7, 1.9], "600 K": [1.8, 1.8, 1.8, 2.1], "900 K": [2.1, 2.1, 2.1, 2.3]}, "seebeck_mass_in_electron_masses": {"300 K": [2.1, 2.1, 2.2, 2.3], "600 K": [2.3, 2.3, 2.3, 2.4], "900 K": [2.4, 2.4, 2.5, 2.6]}, "highest_power_factor_over_relaxation_time_1e10_W_per_m_K2_s": {"300 K": 8.4, "600 K": 21, "900 K": 38}, "doping_at_that_power_factor_per_cm3": {"300 K": 3e+20, "600 K": 7e+20, "900 K": 1e+21}, "seebeck_coefficient_at_that_power_factor_microvolt_per_K": {"300 K": 135, "600 K": 144, "900 K": 177}, "gap_of_these_bands_eV": 3.28}, "ground_state": {"method": "r²SCAN+rVV10", "program": "dft", "energy_above_hull_meV_per_atom": 20, "magnetic_order": "none"}, "notes_on_the_results": {"notes": ["The bands have a gap of 3.28 eV, against a gap of 3.39 eV without spin–orbit coupling.", "Within 0.3 eV of their top, the valence bands have maxima at Γ (one valley), at Γ (one valley, 0.03 eV lower), at the zone-boundary point k = (0, 0, 1.5) (one valley, 0.15 eV lower) and at a point near k = (0, 0, 0.83) (2 valleys, 0.25 eV lower). Here k is in the reciprocal axes of the conventional cell. Valleys with a barrier of under 15 meV between them count as one. Where two bands cross, the interpolation can make the crossing look like a valley.", "The sums count the calculated bands' states within 1.2 eV of the band edges, with BoltzTraP2's limit on the Fermi function's argument (fd._FD_XMAX) set to 60. For the second set, our script finds the mean squared velocity at each energy in bins of 0.005 meV, on up to eight randomly shifted k-meshes.", "BoltzTraP2 interpolated the bands from 474 k-points that symmetry leaves distinct, and misses further points near the edges by about 1 meV. The crystal's lattice planes lie up to 10.2 Å apart, so each k-point near a band edge was put on a line of 16 across the zone, at right angles to those planes. As a check, the sums were repeated with lines of half as many, and with a Fourier series that is smoother from one line to the next, each time with other random shifts. That changes the given tables of Seebeck coefficients and conductivities by 1% or less, with a coefficient's size taken as at least 86 μV/K and at most 500.", "The highest power factor is sought among the dopings of 10¹⁷ to 10²¹ per cm³ that give the coefficient the carriers' own sign, and leave the Fermi level within 0.5 eV of the gap. At 900 K it is still rising at one of those limits.", "The remaining notes are on the crystal's structure and ground state.", "The crystal lies 20 meV per atom above another structure of this formula, a measured one (COD 9008673) in space group Fm-3m."]}, "run_times": {"this_property": ["r²SCAN single point, 2 runs (6 atoms): 6 s (100 k-points) and 9 s (338 k-points) on 4 vCPUs (AMD EPYC).", "r²SCAN single point with band energies, 2 runs (6 atoms, 100 k-points): 5 s (bands at 3 k-points) and 9 s (bands at 59 k-points) on 4 vCPUs (AMD EPYC).", "r²SCAN+SOC single point with band energies, 2 runs (6 atoms, 100 k-points): 8 s (bands at 42 k-points) and 10 s (bands at 45 k-points) on 16 vCPUs (AMD EPYC).", "r²SCAN+SOC single point with band energies (6 atoms, 100 k-points, bands at 12 k-points): 19 s on 4 vCPUs (AMD EPYC).", "r²SCAN+SOC single point with band energies, 2 runs (6 atoms, 100 k-points): 77 s (bands at 203 k-points) and 3.3 min (bands at 202 k-points) on 4 vCPUs (Intel Xeon).", "BoltzTraP2, band interpolation and Boltzmann transport, 3 runs (6 atoms, 18 bands): from 19 s (474 irreducible k-points) to 27 s (242 irreducible k-points) on 4 vCPUs (AMD EPYC), summing to 68 s.", "BoltzTraP2, band interpolation and search for valleys (6 atoms, 18 bands, 75 irreducible k-points): 7 s on 4 vCPUs (AMD EPYC).", "Together these used 31 vCPU-minutes."]}}